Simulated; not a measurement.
{"material": "amorphous Si₉₂P₈ oxide", "nominal_atomic_percent": {"O": 67.11, "P": 2.63, "Si": 30.26}, "how_its_cells_were_made": "The learned potential PET-MAD-S 1.6 cooled 6 melts of about 100 atoms (starting temperature 4200 to 4500 K) at 93 to 99 K/ps, with its pressure corrected to DFT's, to 45% of their starting temperature, and then to 300 K in a few ps. VASP, in r²SCAN+rVV10 without spin, then relaxed each glass's atoms and volume at 0 K. Springs kept the hot anions from pairing. So fast a quench leaves more disorder than a real glass has, and the composition may really crystallise or unmix.", "cell": "Number 6 of 6. One cell's values scatter about the glass's.", "atoms_in_the_cell": {"O": 67, "P": 2, "Si": 31}, "structure": {"method": "A learned potential's quench, last relaxed in r²SCAN+rVV10 by our DFT code.", "cubic_cell_side_angstrom": 11.406, "positions_angstrom": {"O": [[9.47, 2.0, 7.19], [10.68, 7.12, 6.24], [3.21, 7.05, 8.99], [3.65, 11.32, 10.11], [2.81, 2.0, 7.9], [3.45, 5.86, 4.47], [5.84, 11.36, 1.28], [4.52, 2.88, 0.71], [11.04, 8.38, 10.96], [8.37, 4.9, 0.94], [10.23, 9.88, 8.88], [6.24, 5.59, 5.49], [10.52, 8.79, 4.21], [0.15, 0.34, 7.2], [3.18, 4.97, 11.16], [1.05, 9.69, 2.78], [10.66, 10.86, 11.23], [5.3, 7.61, 4.48], [6.28, 11.11, 10.11], [7.16, 2.21, 8.46], [1.53, 8.02, 4.6], [5.76, 7.34, 9.53], [5.76, 5.2, 0.37], [8.32, 0.28, 0.49], [4.3, 6.99, 2.21], [11.32, 7.03, 8.74], [9.25, 9.31, 6.5], [8.36, 7.24, 5.14], [5.24, 11.02, 3.84], [1.06, 2.74, 9.79], [10.29, 4.03, 10.54], [4.72, 2.03, 3.27], [7.91, 8.76, 8.81], [3.81, 9.73, 2.15], [2.61, 10.91, 7.02], [0.78, 6.08, 11.02], [6.33, 7.95, 6.84], [9.47, 6.38, 10.49], [3.91, 1.21, 5.58], [7.73, 6.29, 7.72], [0.8, 9.03, 7.29], [0.51, 3.01, 7.26], [6.76, 2.08, 11.06], [1.61, 2.89, 4.12], [0.11, 1.15, 2.76], [1.33, 10.03, 9.81], [8.15, 11.21, 7.84], [3.53, 8.81, 10.82], [10.95, 1.81, 5.1], [6.82, 6.4, 2.5], [2.48, 4.53, 8.34], [6.22, 8.94, 2.4], [4.92, 0.48, 7.89], [4.22, 6.09, 6.86], [9.32, 1.24, 9.68], [4.72, 9.43, 8.66], [1.69, 6.53, 6.92], [3.89, 4.39, 2.57], [6.45, 3.75, 2.39], [5.2, 3.7, 9.72], [0.78, 10.42, 5.1], [10.66, 1.89, 0.36], [7.78, 4.29, 9.9], [1.95, 5.93, 1.99], [1.0, 3.79, 0.77], [2.72, 0.29, 3.35], [2.08, 10.83, 0.73]], "P": [[0.67, 9.13, 4.19], [0.51, 1.96, 3.89]], "Si": [[11.0, 6.91, 10.31], [5.68, 7.49, 2.9], [6.88, 5.08, 1.55], [4.6, 4.21, 11.17], [1.76, 5.21, 0.55], [2.65, 10.22, 10.75], [4.13, 0.78, 4.05], [7.22, 6.69, 6.18], [1.73, 3.1, 8.35], [2.91, 6.0, 7.79], [11.17, 9.78, 10.19], [9.68, 8.12, 5.49], [0.07, 3.07, 11.06], [8.96, 4.88, 10.83], [4.95, 10.94, 9.2], [4.91, 3.21, 2.26], [8.5, 1.31, 8.29], [1.09, 10.5, 6.72], [4.74, 6.3, 5.34], [3.56, 0.82, 7.1], [6.89, 7.59, 8.36], [5.33, 10.28, 2.39], [0.44, 7.45, 7.29], [2.39, 10.51, 2.28], [10.99, 1.8, 6.74], [8.88, 9.78, 8.01], [6.72, 3.08, 9.76], [4.3, 8.11, 9.53], [3.33, 5.85, 2.84], [6.77, 0.5, 0.05], [9.71, 0.73, 11.18]]}}, "density": {"method": "The volume that VASP's r²SCAN+rVV10 gave after the learned potential's quench.", "known_error": "It was 4% from the measured density (root mean square) in 45 oxide glasses and dense films.", "g_per_cm3": 2.24}, "thermal_conductivity": {"method": "Calculated by the harmonic theory of Allen and Feldman, in r²SCAN+rVV10 without spin, by our plane-wave PAW DFT code. That relaxed the cell's atoms again at its volume, to 0.003 eV/Å, and found its force constants by perturbation theory, at 500 eV and Γ. They were interpolated to 4×4×4 wavevectors, with the long-ranged forces of the Born charges. A mode's diffusivity sums its couplings to the others by the heat flux, and we gave that sum's delta function a Gaussian's standard deviation of 1.5 meV, which is four spacings of the lower half of the modes. The modes have Bose–Einstein statistics, and the structure is frozen at every temperature. Anharmonicity, the long free paths of sound waves, any electrons' heat and a film's interfaces are left out.", "known_error": "It usually reads low, and it failed its check on films. For about 55 bulk oxide glasses at room temperature, it gave a median 0.8 of the measured value, and 0.65 to 1.1 for eight in ten. About a quarter of those were measured as diffusivities, which we multiplied by our own heat capacities. For 19 oxide and nitride films the median was 0.8 too, but that range was 0.5 to 1.6, and it predicted the changes between one laboratory's films no better than assuming none. In–Zn and In–Ga–Zn oxides read 0.45 to 0.75, and no oxide of Hf or Zr could be checked. Other temperatures are nearly unchecked, and the cold values can be much lower still, as Si₃N₄'s was at 100 K.", "at_300_k_w_per_m_k": 0.834, "along_x_y_and_z_at_300_k_w_per_m_k": [0.947, 0.816, 0.737], "by_temperature_w_per_m_k": {"100 K": 0.411, "150 K": 0.572, "200 K": 0.686, "250 K": 0.77, "300 K": 0.834, "400 K": 0.922, "500 K": 0.977, "600 K": 1.01}}, "dielectric_response": {"method": "Perturbation theory in r²SCAN+rVV10 by our DFT code, on a shifted 2×2×2 mesh, with the ions' part from the harmonic modes at Γ. One soft mode can dominate that part in a cell.", "known_error": "These weren't themselves checked against measurements. In 356 oxide cells both constants were a median 2% above those of a method in VASP, whose static constant erred by about 25% against measured oxides. That one was 1.6 to 1.8 times too high for five of nine films with much La or Zr, and only 0.4 to 0.6 of the four highest measured constants, those of Nb₂O₅, SrTa₂O₆, LaLuO₃ and a bismuth borate.", "electronic_dielectric_constant": 2.15, "static_dielectric_constant": 3.83, "mean_born_charges_e": {"O": -1.55, "P": 2.82, "Si": 3.16}}, "run_times": ["r²SCAN+rVV10 relaxation, perturbation theory with a field and Allen–Feldman sums in our DFT code (100 atoms): 341 s on 16 vCPUs (AMD EPYC)."]}